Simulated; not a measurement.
{"formula": "Bi5FeTi3O15", "space_group": "Cm", "property": "magnetic ground state among collinear orders", "method": {"name": "r²SCAN+U (U = 2.5 eV on Fe and 1.4 eV on Ti)", "program": "dft", "known_error": "On oxides and halides with a U in our tests, it told rightly whether a magnet has a net moment or is an antiferromagnet in 158 of 184, missed measured ordered moments by 0.3 μB on average, and gave an order to 10 of 11 that really have none. Its competing phases and elements may have used any of our builds. Put on one zero, their energies agreed within 0.13 meV per atom in nine of ten, but about one magnetic run in fifty ended in another state."}, "notes": ["The moments are spins alone, and a site's is that within a sphere whose radius is about 0.4 of its atom's shortest bond.", "A label such as O3 counts that element's sites, in the structure's order.", "The values with spin–orbit coupling rest on a further run, with no atom moved and the spins started along c. All the others leave it out.", "In our tests on oxides, the gap in r²SCAN with a U missed measured ones by 0.5 eV on average, and was about as often too wide as too narrow.", "With spin–orbit coupling a gap in r²SCAN+U is usually too narrow, so it needn't be nearer the real one than the gap without."], "caution": "Some of these results are doubtful; see the notes after them.", "structure": {"cell": {"a": 5.62, "b": 5.491, "c": 20.637, "beta": 97.26}, "sites": [["Bi", "2a", 0, 0, 0], ["Bi", "2a", 0.0663, 0, 0.2295], ["Bi", "2a", 0.1681, 0, 0.4421], ["Bi", "2a", 0.2819, 0, 0.6407], ["Bi", "2a", 0.4236, 0, 0.8773], ["Fe", "2a", 0.6451, 0, 0.5303], ["Ti", "2a", 0.4604, 0, 0.1323], ["Ti", "2a", 0.5546, 0, 0.3319], ["Ti", "2a", 0.7585, 0, 0.7373], ["O", "2a", 0.3906, 0, 0.0446], ["O", "2a", 0.4552, 0, 0.237], ["O", "2a", 0.5458, 0, 0.426], ["O", "2a", 0.6546, 0, 0.6253], ["O", "2a", 0.7815, 0, 0.8222], ["O", "4b", 0.1579, 0.2483, 0.9357], ["O", "4b", 0.1795, 0.2408, 0.1475], ["O", "4b", 0.2561, 0.2399, 0.3297], ["O", "4b", 0.359, 0.2357, 0.5198], ["O", "4b", 0.4683, 0.2401, 0.7181]], "relaxed_in": "r²SCAN+U (U = 2.5 eV on Fe and 1.4 eV on Ti)", "starting_structure": "a calculated one from the Alexandria database"}, "values": {"magnetic_order": "antiferromagnetic", "kind_of_order_is_decided_in_this_method": true, "net_moment_μB_per_formula_unit": 0.0, "site_moments_μB": {"Fe": [3.87, -3.87], "O3": [0.04, -0.04], "O4": [0.11, -0.11], "O9": [0.05, -0.05]}, "with_spin_orbit": {"sizes_of_spin_moments_μB": {"Fe": 3.87}}, "without_it_on_the_same_k_points": {"sizes_of_spin_moments_μB": {"Fe": 3.87}}, "list_of_orders": [{"order": "the ground state's order (spins opposed in all of the Fe–Fe pairs at 3.94 Å, none at 5.64 Å and none at 20.60 Å)", "energy_meV_per_magnetic_atom": -182}, {"order": "spins opposed in all of the Fe–Fe pairs at 3.94 Å, none at 5.64 Å and all at 20.60 Å", "energy_meV_per_magnetic_atom": -182}, {"order": "spins opposed in half of the Fe–Fe pairs at 3.94 Å, none at 5.64 Å and all at 20.60 Å", "energy_meV_per_magnetic_atom": -101}, {"order": "spins opposed in half of the Fe–Fe pairs at 3.94 Å, all at 5.64 Å and all at 20.60 Å", "energy_meV_per_magnetic_atom": -99}, {"order": "parallel spins", "energy_meV_per_magnetic_atom": 0}]}, "ground_state": {"method": "r²SCAN+U", "program": "dft", "energy_above_hull_meV_per_atom": 24}, "notes_on_the_results": {"notes": ["By their coarse meshes of k-points, the list's energies can be several meV off.", "Another structure of this formula, one from the Materials Project in space group P2_1, lies 14 meV per atom below the crystal.", "Spins are opposed in all of the Fe–Fe pairs at 3.93 Å and in none at 5.49 Å. The spins form alternating (100) layers, 2.8 Å apart. The pairs that O bridges at over 140° are Fe–O–Fe at 3.93 Å (164°), all opposed.", "This is the lowest state found from eight collinear starts. The list's distances and energies, per Fe, are from rougher runs with fewer k-points, on the structure relaxed from parallel spins. With the two compared states relaxed and with the full k-points, this state lies 186 meV per Fe below parallel spins. The list leaves out further states, from −99 up.", "The ground state's band edges weren't searched for again with spin–orbit coupling, so its gap with that may be too wide."]}}